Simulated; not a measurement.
{"property": "migration barrier of a dopant or an impurity", "host": "SnO2", "host_structure": "rutile", "guest": "As", "defect": "interstitial As", "charge": 3, "unpaired_electrons": 0, "choice_of_charge": "A rough first look in r²SCAN tried the charges +5, +3, +1 and −1, and set aside −1, for which it had no lowest form that held its carriers. This one was taken as the lowest of the rest over part of the gap. It needn't be the stable one at a given Fermi level.", "definition": "The highest point of the lowest path that was found on which the guest can travel without end in at least one direction, counted from the defect's lowest form (a form is a relaxed local minimum), at a fixed charge and spin. As for diffusion in equilibrium, the path needn't pass through that form, though a guest that starts there has to get out of it first. The guest may take a host atom's site while that atom stays beside it (within 3.3 Å for the lowest form, unless the path has a lower one, and about 4.7 Å on the way, or 0.3 Å more in the larger cell). It leaves out the energy to form the defect, and any trapping at others.", "method": "Plane-wave PAW DFT in our DFT code, on the host's r²SCAN lattice, with the supercell fixed and all atoms free. Forms were relaxed from many starts and joined by climbing-image elastic bands, in r²SCAN at 420 eV, in 72 sites with one mean-value k-point. The search then went on from its low forms and hops in 270 sites with one mean-value k-point. In all it took 152 relaxations and 103 bands in r²SCAN. r²SCAN's barrier is from single points on the deciding structures, at 520 eV with 2×2×2 k-points. HSE06's adds to each of those the change from r²SCAN to HSE06 in the 72-site cell, where both relaxed the forms and the bands. HSE06 had no search of its own. The barrier has no spin polarisation. Single points at 420 eV, with the searches' k-points, then tested the lowest form and the highest saddle against r²SCAN's triplet and, if that lay under 2.5 eV above, against a start with opposite spins. Warnings about magnetism can come from those. A charged cell has a uniform background, and no correction, which would nearly cancel in a barrier. There is no zero-point, thermal, spin–orbit or added dispersion term.", "known_errors": "Against measured barriers of interstitials, r²SCAN missed 13 in covalent semiconductors, mostly silicon, by 0.11 eV on average (at worst 0.75 too low); 5 of H, Li and He in TiO₂, SnO₂ and In₂O₃ by 0.42 eV on average (at worst 1.15 too low); and 10 loosely measured ones, most in nitrides, by 0.43 eV on average (at worst 1.15 too low). HSE06 did about as well. None was of a halogen or in HfO₂, ZrO₂ or Al₂O₃, and a measured barrier can include trapping or be along a harder direction. The search can miss a lower form or path. A second one, with other random starts and twice the effort, moved 3 of 97 barriers by over 0.1 eV. VASP, on the same structures, came within 0.02 eV of 18 r²SCAN barriers of closed-shell defects in hosts with a gap, on average, and 0.11 at worst.", "doubts": ["Some of these results are doubtful; see the notes after them."], "migration_barrier_eV": {"r2SCAN": 1.67, "HSE06": 1.61}, "r2SCAN_barrier_is_for_travel": "in all three dimensions, to within about 0.05 eV", "directions": {"about": "These are r²SCAN's as relaxed, and those by extent count from form A. Directions and planes are in the conventional cell, and stand for their equivalents, which together may span more dimensions than one path does. All but the lowest had a lighter search, and so are upper bounds.", "r2SCAN_barriers_by_extent_of_travel_eV": {"along [1 -1 0]": 1.67, "in all three dimensions": 1.68}}, "path": {"about": "Structures and energies here are r²SCAN's as relaxed, before the final single points, and energies count from form A. A letter stands for all of a form's copies by symmetry, and a hop may be taken either way. Up to five of the lowest forms are listed, with those on the path. Other atoms than those named may lie well off their sites.", "forms": {"A": {"r2SCAN_energy_eV": 0.0, "is": "As 0.7 Å from a site of Sn, with a displaced Sn atom 2.6 Å from it. Nearest to the guest are 3 O at 1.74 to 1.79 Å."}, "B": {"r2SCAN_energy_eV": 0.17, "is": "As between the sites, with a displaced Sn atom 2.5 Å from it. Nearest to the guest are 4 O at 1.75 to 1.93 Å."}, "C": {"r2SCAN_energy_eV": 0.95, "is": "As between the sites. Nearest to the guest are 3 O at 1.82 to 1.85 Å and 1 O at 2.25 Å."}, "D": {"r2SCAN_energy_eV": 1.03, "is": "As 0.4 Å from a site of Sn, with a displaced Sn atom 2.8 Å from it. Nearest to the guest are 3 O at 1.77 to 1.97 Å."}, "E": {"r2SCAN_energy_eV": 1.08, "is": "As between the sites. Nearest to the guest are 4 O at 1.90 to 2.03 Å."}}, "hops": [{"hop": 1, "between": ["B", "A"], "largest_moves": "Sn by 2.1 Å and As by 1.1 Å", "r2SCAN_energies_along_it_eV": [0.17, 0.95, 1.67, 1.36, 0.37, 0.18, 0.2, 0.0]}, {"hop": 2, "between": ["B", "B"], "largest_moves": "Sn by 1.5 Å and As by 1.2 Å", "r2SCAN_energies_along_it_eV": [0.17, 0.8, 1.67, 1.41, 0.49, 0.17], "is_the_highest": true}, {"hop": 3, "between": ["C", "A"], "largest_moves": "As by 1.3 Å and Sn by 1.0 Å", "r2SCAN_energies_along_it_eV": [0.95, 1.06, 1.46, 0.81, 0.27, 0.0]}, {"hop": 4, "between": ["C", "C"], "largest_moves": "Sn by 0.9 Å, Sn by 0.9 Å and As by 0.9 Å", "r2SCAN_energies_along_it_eV": [0.95, 1.09, 1.12, 0.99, 0.95]}], "a_sequence_of_hops_that_repeats": [1, 2, 1, 3, 4, 3], "at_the_highest_saddle": "Nearest to the guest are 4 O at 1.85 to 1.93 Å."}, "r2SCAN_as_relaxed_by_sites_in_the_supercell_eV": {"72": 1.65, "270": 1.67, "72, for the larger cell's form and saddle": 2.03}, "structures": {"about": "The cells are the host's r²SCAN ones. The atoms are those within 4.5 Å of the guest, in Å from it, as r²SCAN relaxed them. The saddle needn't lie beside the lowest form.", "space_group": "P4_2/mnm (136)", "conventional_cell_ang": [[4.76, 0.0, 0.0], [0.0, 4.76, 0.0], [0.0, 0.0, 3.2]], "supercell_ang": [[14.28, 0.0, 0.0], [0.0, 14.28, 0.0], [0.0, 0.0, 16.002]], "lowest_form": ["As 0.00 0.00 0.00", "O -0.98 1.44 0.00", "O -0.45 -0.77 -1.55", "O -0.45 -0.77 1.55", "Sn 2.59 0.16 0.00", "O 1.81 1.03 1.68", "O 1.81 1.03 -1.68", "O 2.08 -1.73 0.00", "O -2.67 -1.39 0.00", "Sn 0.70 0.09 3.20", "Sn 0.70 0.09 -3.20", "O -0.80 -3.22 0.00", "Sn -1.81 -2.38 1.61", "Sn -1.81 -2.38 -1.61", "Sn -1.80 2.49 1.65", "Sn -1.80 2.49 -1.65", "O -0.77 1.53 3.16", "O -0.77 1.53 -3.16", "O -3.21 1.00 1.60", "O -3.21 1.00 -1.60", "O 2.12 3.38 0.00", "O 2.09 -1.44 3.12", "O 2.09 -1.44 -3.12", "Sn -4.14 0.07 0.00", "O -0.27 3.86 1.59", "O -0.27 3.87 -1.59", "O -2.64 3.38 0.00", "O 3.99 1.59 0.00", "Sn 3.09 -2.53 1.63", "Sn 3.09 -2.53 -1.63", "O -2.68 -1.41 -3.19", "O -2.68 -1.41 3.19", "Sn 3.06 2.68 1.69", "Sn 3.06 2.68 -1.69", "O 1.59 -3.87 1.60", "O 1.59 -3.87 -1.60"], "highest_saddle": ["As 0.00 0.00 0.00", "O -0.06 -0.06 1.85", "O -0.06 -0.06 -1.85", "O -0.25 -1.91 0.00", "O -1.91 -0.25 0.00", "Sn 1.77 1.77 0.00", "O 2.55 -0.28 0.00", "O -0.28 2.55 0.00", "Sn -1.50 -1.50 1.81", "Sn -1.50 -1.50 -1.81", "O 2.05 2.06 -1.88", "O 2.05 2.06 1.88", "Sn 1.01 1.01 3.30", "Sn 1.01 1.01 -3.30", "O 1.95 -2.75 -1.60", "O 1.95 -2.75 1.60", "O -2.75 1.95 1.60", "O -2.75 1.95 -1.60", "Sn 1.13 -3.73 0.00", "Sn -3.73 1.13 0.00", "Sn 3.44 -1.32 -1.61", "Sn 3.44 -1.32 1.61", "Sn -1.32 3.44 -1.61", "Sn -1.32 3.44 1.61", "O 2.47 -0.42 3.20", "O 2.47 -0.42 -3.20", "O -0.42 2.47 3.20", "O -0.42 2.47 -3.20", "O -0.48 -2.37 3.30", "O -0.48 -2.37 -3.30", "O -2.37 -0.48 3.30", "O -2.37 -0.48 -3.30", "O -2.87 -2.87 -1.56", "O -2.87 -2.87 1.56"]}, "notes_on_the_results": {"doubts": ["r²SCAN's barrier changed by -0.36 eV from the smaller supercell to the larger, so it may not be converged in the cell's size."]}, "warnings_in_any_run_including_those_set_aside": {"cutoff_below_recommended": "The cutoff of 420 eV is below the recommended 500 eV.", "neb_end_point": "The last end point is at least 0.011 eV higher than another geometry on the same side of the energy maximum, so the barrier from this end point is underestimated.", "lost_moment": "An atom or the cell lost its initial magnetic moment."}, "run_times": ["a first look at one charge, with several r²SCAN relaxations side by side, in our DFT code (73 atoms): 118 s on 16 vCPUs (AMD EPYC).", "a stretch of the search, which is many r²SCAN relaxations and elastic bands, in our DFT code, 4 runs (73 to 271 atoms): 2,635 to 6,999 s each on 16 vCPUs (AMD EPYC).", "r²SCAN single point, in our DFT code, 2 runs (73 atoms): 13 to 17 s each on 16 vCPUs (AMD EPYC).", "r²SCAN single point, at the higher cutoff and on the finer mesh, in our DFT code, 4 runs (271 atoms): 304 to 397 s each on 16 vCPUs (AMD EPYC).", "relaxations in r²SCAN and then in HSE06, in our DFT code, 2 runs (73 atoms): 77 to 84 s each on 16 vCPUs (AMD EPYC).", "elastic bands in r²SCAN and then in HSE06, with their ends' relaxations, in our DFT code, 2 runs (73 atoms): 321 to 350 s each on 16 vCPUs (AMD EPYC).", "HSE06 single point, in our DFT code (73 atoms): 42 s on 16 vCPUs (AMD EPYC).", "r²SCAN single points that test a closed shell against spin-polarised states, in our DFT code, 3 runs (73 to 271 atoms): 49 to 686 s each on 16 vCPUs (AMD EPYC)."]}